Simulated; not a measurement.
{"formula": "SiO2", "space_group": "P1", "property": "Bader charges", "method": {"name": "r²SCAN, with Bader's analysis of the density", "program": "our DFT code", "known_error": "In our tests on over 100 crystals, our DFT code's and VASP's mean charges of an element differed by 0.01 e in the median, and by about 0.3 e at most, in perchlorates, where our DFT code's match a calculation with all the electrons."}, "notes": ["A Bader charge is not an oxidation state: in a salt it's usually smaller, and in an alloy it also counts how the atoms share the space.", "Our own script averages the atoms' charges, and gives any maximum of the density on a bond between two like atoms of a non-metal or metalloid to those atoms.", "The remaining notes are on the crystal's structure and ground state.", "The gap in r²SCAN is typically 20 to 30% too narrow, by our tests."], "caution": "The crystal's structure or ground state is in some doubt; see the notes after the results.", "structure": {"cell": {"a": 8.614, "b": 8.653, "c": 16.478, "alpha": 91.14, "beta": 90.11, "gamma": 119.79}, "sites": [["Si", "1a", 0, 0, 0], ["Si", "1a", 0.0088, 0.3514, 0.5942], ["Si", "1a", 0.0187, 0.3397, 0.0716], ["Si", "1a", 0.0308, 0.024, 0.5396], ["Si", "1a", 0.291, 0.0083, 0.2597], ["Si", "1a", 0.2974, 0.6857, 0.3318], ["Si", "1a", 0.3263, 0.6816, 0.8344], ["Si", "1a", 0.3334, 0.0289, 0.7813], ["Si", "1a", 0.3309, 0.0062, 0.0718], ["Si", "1a", 0.3404, 0.6811, 0.5188], ["Si", "1a", 0.3618, 0.6782, 0.0213], ["Si", "1a", 0.3751, 0.0256, 0.5933], ["Si", "1a", 0.6367, 0.6683, 0.7477], ["Si", "1a", 0.6439, 0.3714, 0.8508], ["Si", "1a", 0.6415, 0.3351, 0.3139], ["Si", "1a", 0.6561, 0.7002, 0.2923], ["Si", "1a", 0.6761, 0.6625, 0.5602], ["Si", "1a", 0.6782, 0.3665, 0.0387], ["Si", "1a", 0.6874, 0.3321, 0.5014], ["Si", "1a", 0.695, 0.7016, 0.1048], ["Si", "1a", 0.9663, 0.3547, 0.7808], ["Si", "1a", 0.9669, 1.0022, 0.8126], ["Si", "1a", 0.9815, 0.3415, 0.2582], ["Si", "1a", 0.9881, 0.0307, 0.3524], ["O", "1a", 0.0228, 0.2074, 0.8001], ["O", "1a", 0.0303, 0.3102, 0.1673], ["O", "1a", 0.0613, 0.069, 0.4446], ["O", "1a", 0.0663, 0.2, 0.5906], ["O", "1a", 0.0652, 0.2064, 0.0215], ["O", "1a", 0.1038, 0.9684, 0.2983], ["O", "1a", 0.1113, 0.5452, 0.2879], ["O", "1a", 0.1169, 0.5455, 0.8172], ["O", "1a", 0.1239, 0.9686, 0.7796], ["O", "1a", 0.16, 0.5422, 0.0488], ["O", "1a", 0.1697, 0.9636, 0.5706], ["O", "1a", 0.1661, 0.9652, 0.0116], ["O", "1a", 0.1771, 0.5408, 0.5723], ["O", "1a", 0.2592, 0.9676, 0.1635], ["O", "1a", 0.2683, 0.6808, 0.4285], ["O", "1a", 0.3577, 0.8822, 0.2997], ["O", "1a", 0.3646, 0.8824, 0.8257], ["O", "1a", 0.3818, 0.6589, 0.925], ["O", "1a", 0.4066, 0.0527, 0.6899], ["O", "1a", 0.4101, 0.8791, 0.0451], ["O", "1a", 0.4212, 0.8755, 0.5617], ["O", "1a", 0.4412, 0.2156, 0.8315], ["O", "1a", 0.4418, 0.6388, 0.7702], ["O", "1a", 0.4416, 0.2135, 0.2775], ["O", "1a", 0.4491, 0.635, 0.31], ["O", "1a", 0.4851, 0.2111, 0.0662], ["O", "1a", 0.4971, 0.6306, 0.5136], ["O", "1a", 0.5064, 0.2109, 0.5505], ["O", "1a", 0.4972, 0.6312, 0.0676], ["O", "1a", 0.6316, 0.6104, 0.654], ["O", "1a", 0.6523, 0.2819, 0.4061], ["O", "1a", 0.6679, 0.4193, 0.9464], ["O", "1a", 0.688, 0.5487, 0.8032], ["O", "1a", 0.6949, 0.5412, 0.3118], ["O", "1a", 0.7013, 0.7568, 0.199], ["O", "1a", 0.745, 0.5386, 0.5175], ["O", "1a", 0.7402, 0.5415, 0.0963], ["O", "1a", 0.7785, 0.3016, 0.8231], ["O", "1a", 0.7773, 0.3012, 0.2589], ["O", "1a", 0.7818, 0.8722, 0.3495], ["O", "1a", 0.7856, 0.8755, 0.7617], ["O", "1a", 0.8205, 0.2984, 0.0471], ["O", "1a", 0.8295, 0.8675, 0.5543], ["O", "1a", 0.846, 0.2975, 0.5306], ["O", "1a", 0.8381, 0.8753, 0.0582], ["O", "1a", 0.9315, 0.9543, 0.9072], ["O", "1a", 0.9445, 0.3661, 0.6842], ["O", "1a", 1.0069, 0.212, 0.3185]], "relaxed_in": "r²SCAN", "starting_structure": "a calculated one from the Materials Project"}, "values": {"mean_charges_e": {"Si": 3.37, "O": -1.68}, "mean_basin_volumes_Å3": {"Si": 2.7, "O": 18.9}}, "ground_state": {"method": "r²SCAN", "program": "our DFT code", "energy_above_hull_meV_per_atom": 7, "magnetic_order": "none"}, "notes_on_the_results": {"notes": ["The basins leave out 9% of the cell, where the density is under 0.001 electrons per bohr³.", "The remaining notes are on the crystal's structure and ground state.", "The crystal lies 7 meV per atom above another structure of this formula, a measured one (COD 9005017) in space group P3_221."]}, "run_times": {"this_property": ["Our DFT code, r²SCAN single point with Bader charges (72 atoms, 50 k-points): 1.8 min on 16 vCPUs (AMD EPYC)."]}}